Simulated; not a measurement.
{"property": "core-level binding energies and their shifts (XPS)", "surface": "hydroxylated monoclinic ZrO₂(-111), with 4.5 bridging OH per nm²", "species": "Hf(NEt2)4 (tetrakis(diethylamido)hafnium), after a reaction on the surface. It has become C16H41HfN4 (with H from the slab, bonded to the surface's O). Within the slab 1 Zr–O and 1 O–H bonds opened.", "structure_from": "r²SCAN+rVV10 in our DFT code relaxed it, after a search with a learned potential. That search was for the whole adsorbate and met this product on the way, so other products may lie lower, and the barrier to it wasn't calculated. In that functional it lies at -2.09 eV from the clean slab and the free adsorbate.", "series": ["Core levels of the products of the adsorption of compounds of Hf on hydroxylated monoclinic ZrO₂(-111), with 4.5 bridging OH per nm², changing the ligands", "Core levels of the products of the adsorption of Hf(NEt2)4 on hydroxylated crystalline oxides, changing the oxide"], "slab": "The slab was cut from the bulk crystal, with 3 trilayers, of which the lowest is held. Water was split on it, at places that were sought with the learned potential PET-MAD and ranked in r²SCAN+rVV10. Its back has the same ending, which is held too. Its pattern was then repeated in a wider cell. Here its cell has 56 H, 104 O, 48 Zr, Hf, 16 C and 4 N in all, on 1.77 nm², which makes 0.56 of the added species per nm². Every OH bridges two Zr, whereas half of those on the like face of HfO₂ are terminal, so the two differ in their sites as well as their cation.", "definition": "A binding energy is the energy that takes one electron out of that atom's core shell, with the other electrons relaxed and the nuclei held, as in the main line of an X-ray photoelectron spectrum (XPS). It counts from the clean face's vacuum level, with the substrate's own lines held where they are on the clean face, as spectra are aligned in practice. A measured spectrum counts from the sample's Fermi level, and so lies several eV lower, so it's the distances between the lines here, the substrate's included, that compare with one. A shift is this line less the other, so that a positive one is a higher binding energy. Its initial-state part is the change in the depth of the shell's Kohn–Sham level without a hole, and its final-state part is the rest, which is negative where the hole is better screened. Satellites, multiplets and vibrations are left out.", "method": "Plane-wave PAW DFT in VASP 6.6.1, in r²SCAN, HSE06 and PBEsol, all on that one structure, with a cutoff of 450 eV, real-space projectors, Gaussian smearing of 0.05 eV, the Γ point, and the Coulomb kernel cut off across the vacuum. The PAW files are H, O, Zr_sv, Hf_sv_GW, C and N_GW. Each energy is the difference of two self-consistent total energies, with and without the hole (ΔSCF). The hole is spherical and has no spin, and the rest of the core is frozen. The runs have no spin. The electron leaves the slab. Our own classical correction turns the thin slab, with a hole in every cell, into a thick solid with one hole. It treats the hole as a charge in a layered dielectric (after Komsa and Pasquarello, Phys. Rev. Lett. 110, 095505, 2013), whose permittivity is the slab's own answer to a field in r²SCAN. With a hole the bands' fillings are held, with few or no empty bands, so VASP's warnings of too few bands and of their order are expected. The energy is minimised until a step gains under 3 meV, or for at most 16 steps (twice, if those still gain over 30), in PBEsol from the ground state's orbitals, and then in each other functional from the last one's. That aims at the state which grows out of the ground state, though where the hole pulls an empty level down, electrons can drift into it. Charges are Bader's, from critic2, and count the hole's own. They're only a rough guide to a shift, since a hole makes its atom's basin swell, and the border between two atoms of one element moves easily. So a species' gain of Bader electrons overstates what the hole draws from the slab, most of all where its atom is bonded to the surface. A bond here is a distance within about 0.4 Å of the sum of two covalent radii.", "scale": "The calculation gives only differences, so each functional is made to match one measured line of each element, which no shift depends on: Hf 4f7/2 at 14.2 eV from the Fermi level in hafnium (as given by the X-Ray Data Booklet), with HSE06 made to match r²SCAN on HfCl4 gas instead; N 1s at 405.52 eV in NH3 gas (as given by Jana and Herbert, 2023); C 1s at 290.84 eV in CH4 gas (as given by Wang and Chong, 2025); O 1s at 539.9 eV in H2O gas (as given by Ozaki et al., 2016); Zr 3d5/2 at 178.8 eV from the Fermi level in zirconium (as given by the X-Ray Data Booklet), with HSE06 made to match r²SCAN on ZrCl4 gas instead. ", "known_errors": "Our lab check was on OH, water and small molecules on oxides, half of them on TiO₂. r²SCAN missed 14 measured shifts between two lines of one element in one sample by 0.30 eV on average, or 11% of their mean size (HSE06 by 0.31 eV and PBEsol by 0.29 eV), and by 1.1 at most, and had the right sign in 14 of the 14 of 0.2 eV or more. It missed 4 distances between lines of unlike elements by 0.34 eV on average, or 0.16% (HSE06 by 0.26 eV and PBEsol by 0.53 eV), and by 0.5 at most. That met our own marks. It had no case like this one, with such a species on this sort of substrate, so these values' errors may be larger. A transition metal's own line in a compound is less sure: r²SCAN missed 6 measured shifts of Ti, Cr, Fe and Co between gases by 0.45 eV on average, or 18% (HSE06 by 0.30 eV). The scale of Hf and Zr is set in a metallic crystal, and carries over to other materials less well. On such scales r²SCAN's binding energies of gases were off from measurements by -0.1 to +0.1 eV for Sn, -1.2 to -0.3 eV for Ti, -1.1 to -0.3 eV for Cr, +0.3 to +0.4 eV for Fe and +0.2 to +0.9 eV for Co (at most 0.3%), and no other element was tested. A distance between such a line and another element's has that error too, and shifts between like compounds should be surer. On the molecules by which we chose the PAW files, r²SCAN's shifts differed on average from those of all-electron PySCF, whose whole core relaxes, by 0.04 eV for Hf (2%; 3 molecules; 0.25 eV in the final-state part alone), 0.04 eV for N (1%; 8 molecules; 0.02 eV in the final-state part alone), 0.05 eV for C (1%; 10 molecules; 0.03 eV in the final-state part alone), 0.03 eV for O (2%; 8 molecules; 0.05 eV in the final-state part alone) and 0.05 eV for Zr (2%; 4 molecules; 0.05 eV in the final-state part alone). In tests on a few insulators and semiconductors, a line moved by 0.03 eV on average and 0.16 at most with the holes twice as far apart, at the same coverage (21 holes, in PBEsol); by 0.03 eV on average and 0.10 at most with a thicker slab (9 holes, in PBEsol); by 0.01 eV on average and 0.08 at most with a finer k-mesh (15 holes, in PBEsol); by 0.03 eV on average and 0.13 at most with a cutoff of 600 eV and exact projectors (9 holes, in r²SCAN). Between our thin slabs of one compound, the distance of the substrate's own lines from each other varies by up to about 0.4 eV (0.7 in SrTiO₃). No shift of a surface species from a free molecule was checked against measurements, and such a one also has the error of the face's vacuum level. The lines are for this coverage, and include the field of the species in the other cells. In three PBEsol tests outside metals, a quarter of the coverage moved a line by 0.14 to 0.37 eV, or 14 to 27% of the species' change to the vacuum level. A line also depends on its structure: bonds 0.02 Å shorter moved one molecule's Hf 4f by 0.22 eV.", "substrate": {"about": "Its own lines are of a hole on one atom near the clean slab's middle, which is only 5 Å under its outermost atoms, moved by their initial-state shifts to the mean of that element's atoms there.", "binding_energy_eV": {"Zr 3d5/2": {"r²SCAN": 186.1, "HSE06": 186.12, "PBEsol": 185.78}, "O 1s": {"r²SCAN": 534.66, "HSE06": 534.63, "PBEsol": 534.83}}, "standard_deviation_of_those_atoms'_levels_in_r²SCAN_eV": {"Zr": 0.05, "O": 0.22}, "electronic_permittivity_in_the_slab's_middle_in_r²SCAN": 4.9, "change_of_the_vacuum_level_from_the_clean_face's_in_r²SCAN_eV": -0.23}, "lines": [{"line": "Hf 4f7/2", "atom": "Hf1", "which_is": "Hf in C16H41HfN4, bonded to 4 N, and to O of the surface", "atoms_like_it_with_itself": 1, "bond_lengths_ang": {"N": [2.03, 2.06, 2.08, 2.4], "surface O": [2.16]}, "height_over_the_clean_face's_outermost_heavy_atom_ang": 3.0, "binding_energy_eV": {"r²SCAN": 20.07, "HSE06": 20.07, "PBEsol": 19.73}, "shifts": [{"from": "free Hf(NEt2)4's Hf bonded to 4 N", "eV": {"r²SCAN": 0.02, "HSE06": 0.02, "PBEsol": -0.05}, "initial-state_part_in_r²SCAN_eV": 0.8, "final-state_part_in_r²SCAN_eV": -0.78}], "in_r²SCAN": {"bader_charge_without_and_with_the_hole_e": [2.4, 2.4], "species'_gain_of_bader_electrons_with_the_hole": 0.14, "correction_for_the_hole's_images_already_included_eV": 2.43}}, {"line": "N 1s", "atom": "N2", "which_is": "N in C16H41HfN4, bonded to H, 2 C and Hf", "atoms_like_it_with_itself": 1, "bond_lengths_ang": {"H": [1.04], "C": [1.48, 1.49], "Hf": [2.4]}, "hydrogen_bonds": ["donated to O, 1.79 Å from the H"], "height_over_the_clean_face's_outermost_heavy_atom_ang": 2.2, "binding_energy_eV": {"r²SCAN": 404.02, "HSE06": 404.1, "PBEsol": 404.07}, "shifts": [{"from": "free Hf(NEt2)4's N bonded to 2 C and Hf", "eV": {"r²SCAN": 1.48, "HSE06": 1.48, "PBEsol": 1.34}, "initial-state_part_in_r²SCAN_eV": 1.92, "final-state_part_in_r²SCAN_eV": -0.44}], "in_r²SCAN": {"bader_charge_without_and_with_the_hole_e": [-1.22, -1.22], "species'_gain_of_bader_electrons_with_the_hole": 0.1, "correction_for_the_hole's_images_already_included_eV": 2.32}}, {"line": "C 1s", "atom": "C3", "which_is": "C in C16H41HfN4, bonded to 2 H, N and C", "atoms_like_it_with_itself": 8, "bond_lengths_ang": {"H": [1.09, 1.1], "N": [1.47], "C": [1.53]}, "height_over_the_clean_face's_outermost_heavy_atom_ang": 4.7, "binding_energy_eV": {"r²SCAN": 290.3, "HSE06": 290.32, "PBEsol": 290.28}, "shifts": [{"from": "free Hf(NEt2)4's C bonded to 2 H, N and C (the mean of 8 such atoms, at 290.67 eV in r²SCAN, which lie from 290.57 to 290.90)", "eV": {"r²SCAN": -0.37, "HSE06": -0.39, "PBEsol": -0.4}, "initial-state_part_in_r²SCAN_eV": 0.26, "final-state_part_in_r²SCAN_eV": -0.63}], "in_r²SCAN": {"bader_charge_without_and_with_the_hole_e": [0.39, -0.74], "species'_gain_of_bader_electrons_with_the_hole": 0.07, "range_of_the_like_atoms'_initial-state_shifts_from_this_one_eV": [-0.3, 0.47], "correction_for_the_hole's_images_already_included_eV": 2.53}}, {"line": "N 1s", "atom": "N4", "which_is": "N in C16H41HfN4, bonded to 2 C and Hf", "atoms_like_it_with_itself": 2, "bond_lengths_ang": {"C": [1.45, 1.46], "Hf": [2.06]}, "height_over_the_clean_face's_outermost_heavy_atom_ang": 2.8, "binding_energy_eV": {"r²SCAN": 401.88, "HSE06": 401.91, "PBEsol": 402.07}, "shifts": [{"from": "free Hf(NEt2)4's N bonded to 2 C and Hf", "eV": {"r²SCAN": -0.66, "HSE06": -0.7, "PBEsol": -0.67}, "initial-state_part_in_r²SCAN_eV": 0.12, "final-state_part_in_r²SCAN_eV": -0.78}], "in_r²SCAN": {"bader_charge_without_and_with_the_hole_e": [-1.29, -1.2], "species'_gain_of_bader_electrons_with_the_hole": 0.09, "correction_for_the_hole's_images_already_included_eV": 2.39}}, {"line": "N 1s", "atom": "N5", "which_is": "N in C16H41HfN4, bonded to 2 C and Hf", "atoms_like_it_with_itself": 1, "bond_lengths_ang": {"C": [1.46, 1.47], "Hf": [2.03]}, "height_over_the_clean_face's_outermost_heavy_atom_ang": 3.4, "binding_energy_eV": {"r²SCAN": 402.28, "HSE06": 402.3, "PBEsol": 402.44}, "shifts": [{"from": "free Hf(NEt2)4's N bonded to 2 C and Hf", "eV": {"r²SCAN": -0.26, "HSE06": -0.31, "PBEsol": -0.3}, "initial-state_part_in_r²SCAN_eV": 0.53, "final-state_part_in_r²SCAN_eV": -0.79}], "in_r²SCAN": {"bader_charge_without_and_with_the_hole_e": [-1.28, -1.2], "species'_gain_of_bader_electrons_with_the_hole": 0.08, "correction_for_the_hole's_images_already_included_eV": 2.43}}, {"line": "C 1s", "atom": "C6", "which_is": "C in C16H41HfN4, bonded to 3 H and C", "atoms_like_it_with_itself": 8, "bond_lengths_ang": {"H": [1.09, 1.09, 1.09], "C": [1.53]}, "height_over_the_clean_face's_outermost_heavy_atom_ang": 6.3, "binding_energy_eV": {"r²SCAN": 289.66, "HSE06": 289.68, "PBEsol": 289.66}, "shifts": [{"from": "free Hf(NEt2)4's C bonded to 3 H and C", "eV": {"r²SCAN": -0.32, "HSE06": -0.33, "PBEsol": -0.32}, "initial-state_part_in_r²SCAN_eV": 0.29, "final-state_part_in_r²SCAN_eV": -0.61}], "in_r²SCAN": {"bader_charge_without_and_with_the_hole_e": [0.02, -1.09], "species'_gain_of_bader_electrons_with_the_hole": 0.07, "range_of_the_like_atoms'_initial-state_shifts_from_this_one_eV": [-0.24, 0.32], "correction_for_the_hole's_images_already_included_eV": 2.66}}, {"line": "O 1s", "atom": "O7", "which_is": "surface O bonded to H and Zr, and to Hf of the species", "atoms_like_it_with_itself": 1, "bond_lengths_ang": {"H": [0.97], "Zr": [2.18], "species Hf": [2.16]}, "hydrogen_bonds": ["donated to O, 1.91 Å from the H"], "height_over_the_clean_face's_outermost_heavy_atom_ang": 0.9, "binding_energy_eV": {"r²SCAN": 535.6, "HSE06": 535.58, "PBEsol": 535.61}, "shifts": [{"from": "the substrate's own line", "eV": {"r²SCAN": 0.94, "HSE06": 0.95, "PBEsol": 0.79}, "initial-state_part_in_r²SCAN_eV": 0.13, "final-state_part_in_r²SCAN_eV": 0.81}], "in_r²SCAN": {"bader_charge_without_and_with_the_hole_e": [-1.36, -0.94], "correction_for_the_hole's_images_already_included_eV": 2.23}}, {"line": "Zr 3d5/2", "atom": "Zr8", "which_is": "surface Zr bonded to 6 O", "atoms_like_it_with_itself": 1, "bond_lengths_ang": {"O": [2.09, 2.1, 2.11, 2.11, 2.14, 2.15]}, "height_over_the_clean_face's_outermost_heavy_atom_ang": -1.8, "binding_energy_eV": {"r²SCAN": 186.16, "HSE06": 186.22, "PBEsol": 185.85}, "shifts": [{"from": "the substrate's own line", "eV": {"r²SCAN": 0.06, "HSE06": 0.09, "PBEsol": 0.07}, "initial-state_part_in_r²SCAN_eV": 0.03, "final-state_part_in_r²SCAN_eV": 0.03}], "in_r²SCAN": {"bader_charge_without_and_with_the_hole_e": [2.62, 2.66], "correction_for_the_hole's_images_already_included_eV": 1.98}}, {"line": "O 1s", "atom": "O9", "which_is": "surface O bonded to 2 Zr", "atoms_like_it_with_itself": 1, "bond_lengths_ang": {"Zr": [2.0, 2.04]}, "hydrogen_bonds": ["accepted from N, 1.79 Å from the H"], "height_over_the_clean_face's_outermost_heavy_atom_ang": -0.4, "binding_energy_eV": {"r²SCAN": 533.59, "HSE06": 533.52, "PBEsol": 533.8}, "shifts": [{"from": "the substrate's own line", "eV": {"r²SCAN": -1.07, "HSE06": -1.12, "PBEsol": -1.03}, "initial-state_part_in_r²SCAN_eV": -0.93, "final-state_part_in_r²SCAN_eV": -0.14}], "in_r²SCAN": {"bader_charge_without_and_with_the_hole_e": [-1.25, -0.78], "correction_for_the_hole's_images_already_included_eV": 2.06}}], "agreement_of_the_functionals": {"shifts_whose_sign_they_agree_on": 7, "shifts_whose_sign_they_disagree_on": 0, "other_shifts_within_0.1_eV_of_zero_in_one_or_more": 2, "their_mean_span": "0.07 eV, or 12% of the shifts' mean size"}, "clean_face's_top_atoms'_binding_energies_in_r²SCAN_eV": ["O bonded to H and 2 Zr, 0.0 Å deep: 535.68", "O bonded to H and 2 Zr, 0.3 Å deep: 536.22", "Zr bonded to 7 O, 1.2 Å deep: 186.55", "O bonded to 3 Zr, 1.2 Å deep: 534.07", "Zr bonded to 6 O, 1.7 Å deep: 185.88", "O bonded to 4 Zr, 2.6 Å deep: 534.58", "Zr bonded to 7 O, 2.0 Å deep: 186.24", "O bonded to 3 Zr, 1.8 Å deep: 534.34", "O bonded to 3 Zr, 2.8 Å deep: 534.17"], "structure": {"about": "In Å, with z along the outward normal. The atoms with lines are numbered, and the rest of the species and the slab's nearest atoms follow.", "cell_ang": [[14.652, 0.0, 0.0], [-6.001, 12.108, 0.0], [0.0, 0.0, 28.0]], "atoms": ["Hf1 0.00 0.00 0.00", "N2 0.16 -2.25 -0.81", "C3 -2.54 0.51 1.69", "N4 0.92 1.83 -0.22", "N5 -1.98 0.34 0.35", "C6 1.25 -2.49 3.26", "O7 -0.20 0.12 -2.15", "Zr8 -3.04 -0.06 -4.86", "O9 1.25 -1.98 -3.39", "H 0.62 -2.08 -1.73", "C 1.17 0.94 3.97", "C 1.68 0.37 2.65", "N 0.69 -0.43 1.91", "C 0.19 -1.55 2.69", "H 0.26 1.53 3.80", "H 0.94 0.17 4.70", "H 1.92 1.60 4.41", "H 1.98 1.19 2.00", "H 2.59 -0.22 2.85", "H -0.43 -1.20 3.53", "H -0.49 -2.13 2.06", "H 1.96 -2.81 2.50", "H 1.82 -2.01 4.06", "H 0.78 -3.38 3.69", "C -2.40 1.93 2.24", "C -2.99 0.36 -0.71", "C -3.75 1.68 -0.86", "H -2.82 1.99 3.25", "H -2.90 2.66 1.62", "H -1.34 2.20 2.29", "H -2.05 -0.18 2.38", "H -3.61 0.23 1.66", "H -3.72 -0.44 -0.54", "H -2.49 0.14 -1.66", "H -3.06 2.51 -1.03", "H -4.34 1.91 0.03", "H -4.44 1.61 -1.71", "C 0.82 4.10 0.85", "C 0.28 3.14 -0.21", "C 2.27 1.87 -0.74", "C 2.88 0.48 -0.79", "H 0.72 3.66 1.84", "H 1.87 4.34 0.68", "H 0.26 5.03 0.83", "H 0.37 3.61 -1.21", "H -0.79 2.99 -0.04", "H 2.91 2.53 -0.15", "H 2.27 2.31 -1.76", "H 2.32 -0.20 -1.45", "H 3.89 0.50 -1.20", "H 2.95 0.05 0.21", "C 2.44 -3.05 -0.26", "C 0.95 -3.33 -0.18", "C -1.20 -2.74 -1.19", "C -2.08 -3.15 -0.03", "H 2.75 -2.91 -1.29", "H 2.99 -3.90 0.15", "H 2.70 -2.16 0.32", "H 0.72 -4.28 -0.70", "H 0.63 -3.46 0.85", "H -1.06 -3.61 -1.86", "H -1.67 -1.95 -1.78", "H -3.04 -3.49 -0.42", "H -2.27 -2.30 0.63", "H -1.65 -3.96 0.55", "H -0.09 1.08 -2.26", "Zr 1.80 -3.14 -4.92", "Zr 0.40 -0.32 -4.20", "H 1.35 -4.68 -2.64", "O -5.00 0.39 -4.29", "O -1.65 -1.41 -4.07", "O -3.42 0.12 -6.93", "O -3.74 -1.99 -5.40", "O -3.05 2.04 -4.43", "O -1.17 0.72 -5.56", "H -2.44 3.62 -2.77", "H 5.71 1.33 -2.63", "O 5.69 0.44 -3.00", "O 0.84 -1.42 -5.88", "O 0.36 1.95 -3.90", "O 1.31 -5.57 -3.00", "O -0.13 -3.93 -4.82", "O 2.42 0.45 -4.22", "Zr 2.22 2.59 -4.65", "O 3.39 -4.13 -3.90", "Zr -2.12 -3.42 -4.64", "O -1.79 4.16 -3.24", "O 3.63 -1.96 -5.36", "Zr -5.11 2.59 -4.62"]}, "run_times": ["the ground state of a slab in VASP, in PBEsol and then r²SCAN and then HSE06, with its answer to a field (229 atoms): 9,395 s on 16 vCPUs (Intel Xeon).", "a core hole of a slab in VASP, in PBEsol and then r²SCAN and then HSE06, 9 runs (229 atoms): 5,096 to 9,726 s each on 16 vCPUs (AMD EPYC, Intel Xeon)."]}